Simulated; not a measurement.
{"formula": "CaZnF4", "space_group": "I4_1/amd", "property": "band gap", "method": {"name": "HSE06, without phonons or spin–orbit coupling, but for the values that name the coupling", "program": "dft"}, "notes": ["Coordinates of k are in the reciprocal axes of the conventional cell."], "structure": {"origin_choice": 2, "cell": {"a": 7.161, "c": 6.854}, "sites": [["Ca", "4a", 0, 0.75, 0.125], ["Zn", "4b", 0, 0.25, 0.375], ["F", "16h", 0, 0.0639, 0.1788]], "relaxed_in": "r²SCAN", "starting_structure": "a calculated one from the Alexandria database"}, "values": {"band_gap_eV": 7.33, "gap_type": "direct", "valence_top_at": "Γ", "conduction_bottom_at": "Γ", "least_direct_gap_eV": 7.33, "band_gap_with_spin_orbit_eV": 7.31}, "ground_state": {"method": "r²SCAN", "program": "dft", "energy_above_hull_meV_per_atom": 79, "band_gap_eV": 5.6, "magnetic_order": "none"}, "notes_on_the_results": {"notes": ["The valence bands are as high at a point near k = (0.1, 0, 0.19), to within 0.01 eV.", "The gap with spin–orbit coupling is HSE06's, less the 0.02 eV that the coupling takes from the gap in r²SCAN on this structure.", "The remaining notes are on the crystal's structure and ground state.", "Another structure of this formula, a measured one (COD 1529060) in space group I4_1/a, lies 66 meV per atom below the crystal."], "on_the_method": {"known_error": "In our tests on 19 halides to which it gave over 6 eV, HSE06 was 2 eV narrower than the measured gap on average."}}, "run_times": {"this_property": ["HSE06 single point with band energies (12 atoms, 3×3×3 k-mesh, bands at 5 k-points): 14 s on 16 vCPUs (AMD EPYC).", "r²SCAN+SOC single point with band energies (12 atoms, 4×4×4 k-mesh, with a search for the band edges over many further k-points): 8 s on 16 vCPUs (AMD EPYC).", "Together these used 5.9 vCPU-minutes.", "Of these, the runs added for a study of the band edges with spin–orbit coupling (methods run: r²SCAN+SOC) used 2.1 vCPU-minutes.", "A calculation may also rest on runs that weren't added for it."]}}